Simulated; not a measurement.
{"formula": "CoBi2", "space_group": "C2/m", "property": "orbital make-up of the electronic states", "method": {"name": "r²SCAN+rVV10, with Löwdin's projections of the states", "program": "our DFT code", "known_error": "In our tests on 61 crystals, our DFT code and VASP agreed within 0.05 eV on a centre and 1 point on a share nine times in ten, but another choice of orbitals often changes a share by 10 to 60% of itself, and typically moves a centre by 0.1 eV, or by 0.3 for an early metal's d and 0.7 for a metal's p."}, "notes": ["Our DFT code projects the states on free atoms' orbitals, made orthogonal by Löwdin's method, and our own script averages over energy, so counts and shares are approximate.", "A shell's centre is the mean energy of the middle 80% of its filled states, over all its element's atoms, and its marks are the means around their 10% and 90% points. Its count includes its share of the bonds, so a formally empty shell has one too.", "Energies are from the Fermi level, and states are counted down to −12 eV, or −17 for Bi 6s and Bi 6p. A shell may have gaps between its marks, so its centre is a mean and needn't be a level. Weight in a distant band can pull a mark far out, and the centre too.", "Densities of states are of both spins, and are converged to about 5%, except beside narrow peaks and in dips. Those at the Fermi level are averaged over about 0.1 eV, so beside a steep edge they take in its tail.", "The rest of the states lies in shells that aren't named, such as most elements' outer s, or in no orbital, as between the atoms. Most metals' empty p shells aren't projected on, so their neighbours' counts and shares take in part of that weight.", "These states are calculated without spin–orbit coupling, which would split Bi 6p.", "The remaining notes are on the crystal's structure and ground state.", "r²SCAN puts the magnetic metals Cr, Fe and Co too low in energy beside many of their compounds, so one that has been made can seem unstable, most of all where that element is among its competing phases.", "r²SCAN+rVV10 can give a metal moments that are too large, or that the real one lacks, and can choose the wrong order."], "caution": "The crystal's structure or ground state is in some doubt; see the notes after the results.", "structure": {"cell": {"a": 13.019, "b": 4.03, "c": 5.506, "beta": 98.8}, "sites": [["Co", "4i", 0.2318, 0, 0.3706], ["Bi", "4i", 0.1609, 0, 0.8347], ["Bi", "4i", 0.4142, 0, 0.6877]], "relaxed_in": "r²SCAN+rVV10", "starting_structure": "a calculated one from the Alexandria database"}, "values": {"filled_shells": {"Co 3d": {"electrons_per_atom": 7.9, "centre_eV": -2.19, "lower_mark_eV": -3.9, "upper_mark_eV": -0.6}, "Bi 6s": {"electrons_per_atom": 1.9, "centre_eV": -10.93, "lower_mark_eV": -12.7, "upper_mark_eV": -5.7}, "Bi 6p": {"electrons_per_atom": 3.2, "centre_eV": -3.09, "lower_mark_eV": -6.8, "upper_mark_eV": -0.7}}, "states_at_the_fermi_level_per_eV_per_atom": 0.56, "mean_states_per_eV_per_atom_in_ranges_from_the_fermi_level": {"−1.5 to 0 eV": 0.85, "−0.3 to 0 eV": 0.63, "0 to 0.3 eV": 0.6, "0 to 1.5 eV": 0.61}, "shares_at_the_fermi_level_percent": {"Co 3d": 53, "Bi 6p": 39, "Bi 6s": 3, "the rest": 5}, "states_at_the_fermi_level_per_eV_per_atom_of_its_element": {"Co 3d": 0.89, "Bi 6s": 0.028, "Bi 6p": 0.33}}, "ground_state": {"method": "r²SCAN+rVV10", "program": "our DFT code", "energy_above_hull_meV_per_atom": 207, "magnetic_order": "antiferromagnetic"}, "notes_on_the_results": {"notes": ["Within 1.5 eV of the Fermi level the density of states, per eV and atom and averaged over about 0.1 eV, is highest (1.21) at the lower end of that range. Within 1.5 eV of the Fermi level it is lowest (0.51) at +1.10 eV.", "The remaining notes are on the crystal's structure and ground state.", "The crystal's strongest bonds, judged by their lengths, formed layers before its relaxation, and now form a three-dimensional network.", "Another structure of this formula, one built by analogy with a form of RhBi₂, in space group P2_1/c, lies 19 meV per atom below the crystal.", "In its magnetic order, a distortion shifts atoms by up to 0.03 Å, which is averaged out in the structure that is given."]}, "run_times": {"this_property": ["Our DFT code, r²SCAN+rVV10 single point with density of states (24 atoms, 243 k-points, 1,734-point k-mesh for the density of states, spin-polarised): 6.7 min on 16 vCPUs (AMD EPYC)."]}}